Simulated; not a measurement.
{"formula": "Cu2CoSiO5", "space_group": "C2/m", "property": "lattice thermal conductivity", "of": {"temperature_K": 600}, "method": {"name": "the phonons' Boltzmann equation with three-phonon, four-phonon and isotope scattering but none by spins, and wave-like tunnelling between branches, on forces from r²SCAN+U", "program": "The DFT code, phono3py 4.13 and FourPhonon 1.3, with our own scripts for the force constants", "known_error": "In our tests near 300 K, some in PBEsol, crystals that were too anharmonic for this method or had imaginary modes came out at 0.3 to 4 times the measured value."}, "notes": ["The crystal is taken as perfectly ordered, and any mixing of its elements on one kind of site, as in a solid solution, would usually lower the conductivity, and greatly if their masses differ widely.", "An element's sites are numbered in the order in which the structure lists them.", "Wavevectors q are in the reciprocal axes of the conventional cell.", "The remaining notes are on the crystal's structure and ground state.", "r²SCAN binds monovalent Cu in oxides too weakly against divalent Cu and the metal, by about 0.1 eV for each Cu atom in our test against measurement. So it makes Cu₂O unstable against CuO and Cu, though the real one is stable.", "r²SCAN+U can choose the wrong magnetic order, or give one to a crystal that really has none."], "caution": "Some of these results are doubtful; see the notes after them.", "structure": {"cell": {"a": 9.453, "b": 6.26, "c": 7.899, "beta": 118.43}, "sites": [["Cu", "4e", 0.25, 0.25, 0], ["Cu", "4i", 0.1109, 0, 0.199], ["Co", "4h", 0, 0.2647, 0.5], ["Si", "4i", 0.2724, 0, 0.651], ["O", "4i", 0.1082, 0, 0.4378], ["O", "4i", 0.1272, 0, 0.9681], ["O", "4i", 0.4346, 0, 0.6312], ["O", "8j", 0.2464, 0.218, 0.7482]], "relaxed_in": "r²SCAN+U (U = 2.3 eV on Co)", "starting_structure": "a calculated one from the Open Quantum Materials Database"}, "values": {"conductivity_W_per_m_K": null}, "ground_state": {"method": "r²SCAN+U", "program": "dft", "energy_above_hull_meV_per_atom": 37, "magnetic_order": "antiferromagnetic"}, "notes_on_the_results": {"notes": ["The conductivity isn't settled, since at 600 K the calculated widths of its phonons are on average 8.3% of their frequencies, and we trust this perturbation theory only up to 8%. The fitted force constants give no imaginary phonon.", "The solution itself came to 2.04 W/(m K), as a mean over directions. That and the figures below may be far off, and count as no values. In our tests, crystals that were too anharmonic mostly came out at 0.4 to 0.9 times their measured conductivities, but CuI at 4 times. The force constants were fitted to the forces in 40 randomly displaced supercells, with Born charges found by perturbation theory with PBEsol+U, on the crystal as relaxed in that, with a U of 3.32 eV on Co and 7 eV on Cu.", "By direction, the solution came to 2.06 W/(m K) along a, 1.86 along b and 2.83 along c, and its principal values are 1.33, 1.86 and 2.92. The lowest lies 14° from the normal to b and c.", "The forces are those of the antiferromagnetic state that was calculated, at 0 K. Its spins or orbitals then have less symmetry than the crystal, so the fit averages the force constants over their domains, and misses the harmonic forces by 0.9%. Heat that the spins carry is left out, and so is their scattering of phonons. That scattering would lower the lattice's part, above all where the spins are disordered. In our test at 300 K, MnF₂, MnO and MnTe, and NiO and Fe₂O₃ with a U, came out at 0.7 to 1.4 times their measured conductivities, but Cr₂O₃ at 3.4 times.", "The heat capacity is 3.29 MJ/(m³ K). In displacements as large as classical thermal motion's, the cubic forces are 22% of the harmonic ones. The strongest bonds set that figure, which says little of a loosely held atom. Over all the modes, most of which carry little heat, the phonons' widths are on average 8.3% of their frequencies. Four-phonon collisions make 25% of the scattering of those that carry the heat.", "Half of the heat is carried by phonons below 55 cm⁻¹, and nine tenths below 243, in a spectrum that reaches 1005 and whose widest gap runs from 614 to 832. Half is carried by free paths of over 19 nm, in modes that hold 0.29% of the heat capacity. Half is carried by phonons that are faster than 3.4 km/s, and half by those that live longer than 4.8 ps. These medians follow whichever modes still carry the heat, so more scattering can raise them. Those figures are of the mean over directions. In the worst one, half of the heat is carried by modes that hold 0.12% of the heat capacity, and the carriers' velocities have a median component that way of 2.2 km/s, and their lifetimes a median of 6.7 ps. In the best, those are 0.16%, 3.0 km/s and 4.4 ps.", "By frequency, in steps of 50 cm⁻¹ from zero, the shares of the heat are 48, 31, 5, 4, 3, 1, 1, 1, 1 and 1%, with 4% above 500. By branch, counted from the lowest at each wavevector, the first 6 carry 21, 36, 21, 2, 1 and 1%, and the other 48 together 19%.", "These are the 8 modes with the largest shares of the heat on this mesh of 350 wavevectors, each with its number of equivalent wavevectors, its frequency, speed and lifetime, and their joint share: branch 2 at q = (0, 1/7, 0), ×2, 29 cm⁻¹, 3.7 km/s, 31 ps, 6.1%; branch 1 at q = (1/5, 0, −1/5), ×2, 31 cm⁻¹, 3.5 km/s, 24 ps, 4.7%; branch 2 at q = (1/5, 0, 0), ×2, 26 cm⁻¹, 3.6 km/s, 23 ps, 4.1%; branch 3 at q = (1/5, 0, −1/5), ×2, 70 cm⁻¹, 7.3 km/s, 4.5 ps, 3.9%; branch 3 at q = (1/5, 0, 0), ×2, 44 cm⁻¹, 5.7 km/s, 8.2 ps, 3.9%; branch 2 at q = (1/5, 1/7, 0), ×4, 39 cm⁻¹, 3.5 km/s, 12 ps, 3.8%; branch 2 at q = (1/5, 0, −1/5), ×2, 34 cm⁻¹, 3.7 km/s, 16 ps, 3.5%; branch 3 at q = (0, 1/7, 0), ×2, 46 cm⁻¹, 5.9 km/s, 6.6 ps, 3.3%. The modes nearest Γ also stand for the longer waves that the mesh misses, so their shares, and those of the lowest frequencies, depend on the mesh. The four-phonon rates are sampled at random, so the lifetime and share of a mode that is scattered mostly that way can be far off.", "It would be 26% higher without four-phonon scattering, the same with one isotope of each element, and the same by relaxation times, which treat every collision as resisting the flow. Tunnelling between modes gives 31% of it, or 0.64 W/(m K), which is left out of the shares of the heat above. Our own correction for the longest sound waves, which phono3py's mesh samples poorly, gives 15% of the conductivity. In grains of 100 nm, whose walls scatter every phonon, it is 1.71 W/(m K), or 84% as much. Of the heat in those grains, tunnelling aside, half is carried below 62 cm⁻¹ and nine tenths below 331, and the lowest three branches carry 72%. With the bulk crystal's tunnelling, the conductivity within such a grain is 1.76 W/(m K) along a, 1.55 along b and 2.38 along c. Tunnelling isn't calculated again for the mean values without four-phonon scattering, with one isotope of each element and in grains, but is held at 0.64 W/(m K).", "By the fitted force constants, the lowest optical mode at Γ is 104 cm⁻¹, moving the atoms mostly along b, with 82% of its kinetic energy on Cu (82% on Cu2) and 17% on Co; and the lowest mode of the waves that double the cell, at the zone-boundary point q = (1, 0, 0), is 47 cm⁻¹, moving the atoms mostly along b, with 83% of its kinetic energy on Cu (54% on Cu2 and 30% on Cu1) and 13% on O.", "At 600 K its phonons are strongly damped. Heat then also shifts their frequencies, which is left out, and can change the value by a third or more.", "A separate calculation of its harmonic spectrum, by frozen waves, found no imaginary mode at its own wavevectors.", "The remaining notes are on the crystal's structure and ground state.", "In its magnetic order, a distortion shifts atoms by up to 0.04 Å, which is averaged out in the structure that is given.", "The crystal has moments on Cu, which has no U, and in our tests on such compounds the gap in r²SCAN+U was typically a third of HSE06's."]}, "run_times": {"this_property": ["Drawing of randomly displaced supercells: 3 s on 4 vCPUs (Intel Xeon).", "r²SCAN+U single point, 44 runs (spin-polarised): from 1.9 min (108 atoms, 6 k-points) to 7.8 min (108 atoms, 18 k-points) on 16 vCPUs (AMD EPYC), summing to 2.9 h.", "PBEsol+U single point, 3 runs (36 atoms, spin-polarised): from 14 s (24 k-points) to 36 s (112 k-points) on 16 vCPUs (AMD EPYC), summing to 69 s.", "PBEsol+U search for the lowest filling of the orbitals (36 atoms, 9 k-points, spin-polarised, light settings): 1.9 min on 4 vCPUs (AMD EPYC).", "PBEsol+U relaxation (36 atoms, 24 k-points, spin-polarised, 6 steps): 29 s on 16 vCPUs (AMD EPYC).", "PBEsol+U single point with band energies, 3 runs (36 atoms, 112 k-points, spin-polarised): from 34 s (bands at 15 k-points) to 74 s (bands at 104 k-points) on 16 vCPUs (AMD EPYC), summing to 2.8 min.", "PBEsol+U DFPT permittivity and Born charges with their ground state (36 atoms, 40 k-points, 96-point k-mesh for the field's response in a reduced basis, spin-polarised): 12 min on 32 vCPUs (AMD EPYC).", "phono3py and FourPhonon, phonon Boltzmann transport with three-phonon scattering and randomly sampled four-phonon processes, after a fit of force constants to given forces (18 atoms, 350 three-phonon q-points): 6.9 min on 16 vCPUs (AMD EPYC).", "Together these used 56 vCPU-hours."]}}